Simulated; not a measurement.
{"molecule": "In(NH2)", "what": "The cross section and rate for the ionisation of amidoindium by electrons, with its polarisability, in the gas", "formula": "H2InN", "ligands": {"NH2": "amido"}, "about": "Each species is calculated as one molecule in vacuum, in its lowest form found. Molecules are chosen to fill series, and some have never been made.", "series": ["The ions of M(NH2), in the gas", "The ions of InX, in the gas", "The ions of InHₙ(NH2), in the gas", "The ions of InMeₙ(NH2), in the gas", "The ions of InFₙ(NH2), in the gas", "The ions of InClₙ(NH2), in the gas", "The ions of In(NH2)ₙ, in the gas"], "method": {"structure": "The lowest form found of the neutral, a singlet, from starts that the learned potential OrbMol-v2 proposed. It was relaxed in ωB97X-D3(BJ), in PySCF.", "cross_section": "The binary-encounter-Bethe (BEB) model of Kim and Rudd (Phys. Rev. A 50, 3954), a formula with no fitted constant, on the binding and kinetic energies of Hartree–Fock orbitals from PySCF 2.15.1. Those are in def2-TZVP. The level with the largest share (100%) of the orbital that ωB97X-D3(BJ)'s ion lacks is moved to ωB97M-V's vertical ionisation energy, as is any that lies above that, and the others keep Hartree–Fock's energies, which are often too deep. The rates depend strongly on those levels, so they're rougher than the peak. It's the total over all the ions that a collision gives, but leaves out excitation followed by autoionisation. Orbitals of like energies are listed together. Atoms beyond Ne have that basis uncontracted, and SBKJC core potentials, after Huo and Kim (Chem. Phys. Lett. 319, 576). Ionisation from those cores is left out.", "on_G₀W₀'s_levels": "The same sum, on ωB97X-D3(BJ)'s orbitals in that basis, with their binding energies from PySCF's G₀W₀ (density-fitted, by analytic continuation), and with no level moved. Each estimates a band of the photoelectron spectrum, without spin–orbit coupling, though beyond about 20 eV a real band often breaks up into satellites. Levels that DFT puts deeper than 40 eV only keep DFT's energies, and are marked so. A level's make-up is Löwdin's, in the free atoms' orbitals.", "dipole_and_polarisability": "ωB97M-V without its VV10 term, in PySCF, with all electrons in x2c-TZVPPall and diffuse functions. The polarisability is the electronic part alone, from the dipole in small static fields."}, "checks_against_measurements": ["On 13 measured peak cross sections of main-group molecules (etchants, CO2 and halides of Si, Ga, Ge and Sn), BEB on Hartree–Fock's levels is off by a mean of 1.54 Å² (20.6%), and it misses the limits that were set beforehand (20% in values, 50% in their differences, and 85% of those with the right sign). Its mean signed error is -9.8%, and its largest is 3.71 Å². Its differences between related molecules are 38% off, and 10 of the 11 that are clearly not zero have the right sign. On those 13, BEB on G₀W₀'s levels is off by 22.7%, and misses the limits too. On 7 more (alcohols, oxides of nitrogen and C2H2), which are too few to judge, the two are off by 12.5% and 20.6%, or 16.1% and 19.5% with a rough value for SiMe4.", "The rates, and the cross sections away from the peak, aren't checked.", "On 240 measured photoelectron bands up to 20 eV, of 50 small closed-shell molecules with no metal (matched in order), G₀W₀ is off by a mean of 0.24 eV (1.6%) and at most 1.0 eV, which passes the limit of 3% that was set beforehand. On 58 measured first bands of closed shells, many with heavy atoms, G₀W₀ is off by a mean of 0.15 eV (1.3%) and at most 0.5 eV, which passes the limit of 3% that was set beforehand. Radicals' aren't checked.", "On 16 measured polarisabilities (of hydrides, halides, three metallocenes and OsO4), ωB97M-V is off by a mean of 0.31 Å³ (3.6%), which passes the limit of 6% that was set beforehand, as do its trends. It had no case like this one, so this counts as unchecked."], "vertical_ionisation_energy_eV": {"ωB97M-V": 8.65, "PBE0-D3(BJ)": 8.52, "r²SCAN-D4": 8.5, "B2GP-PLYP-D3(BJ)": 8.59, "CCSD(T)": 8.66}, "Hartree–Fock_orbitals_[binding_eV,kinetic_eV,electrons]": [[8.3, 22.0, 2, "moved to the ionisation energy"], [9.7, 38.0, 2, "moved to the ionisation energy"], [14.3, 35.6, 2], [16.3, 35.0, 2], [26.7, 110.8, 2], [27.2, 122.8, 8], [29.4, 58.9, 2], [96.7, 89.5, 6], [144.0, 59.8, 2], [421.7, 601.9, 2]], "BEB_cross_section_Å²": {"10 eV": 0.547, "12 eV": 1.35, "15 eV": 2.37, "20 eV": 3.87, "30 eV": 5.65, "50 eV": 7.18, "70 eV": 7.46, "100 eV": 7.21, "200 eV": 5.82, "500 eV": 3.55, "1000 eV": 2.2}, "its_peak": {"eV": 70, "Å²": 7.46}, "BEB_rate_coefficient_for_Maxwellian_electrons_m³_per_s": {"kT = 2 eV": {"value": 6.1e-16, "with_the_methods'_highest_and_lowest_ionisation_energies": [6.1e-16, 6.8e-16]}, "kT = 3 eV": {"value": 3.5e-15, "with_the_methods'_highest_and_lowest_ionisation_energies": [3.5e-15, 3.8e-15]}, "kT = 5 eV": {"value": 1.6e-14, "with_the_methods'_highest_and_lowest_ionisation_energies": [1.6e-14, 1.7e-14]}, "kT = 10 eV": {"value": 6.5e-14, "with_the_methods'_highest_and_lowest_ionisation_energies": [6.5e-14, 6.7e-14]}}, "on_G₀W₀'s_levels": {"G₀W₀_levels_[binding_eV,kinetic_eV,electrons,make-up]": [[8.7, 27.5, 2, "55% In 5s"], [8.7, 38.7, 2, "91% N 2p"], [13.4, 33.7, 2, "55% N 2p, 35% In 5s"], [15.3, 36.1, 2, "64% N 2p, 33% H 1s"], [23.8, 118.0, 6, "95% In 4d"], [24.2, 121.5, 4, "100% In 4d"], [25.3, 57.0, 2, "56% N 2s, 25% H 1s"], [84.4, 89.8, 6, "100% In 4p", "DFT's"], [127.5, 60.5, 2, "100% In 4s", "DFT's"], [390.5, 601.4, 2, "100% N 1s", "DFT's"]], "BEB_cross_section_Å²": {"10 eV": 0.475, "12 eV": 1.21, "15 eV": 2.23, "20 eV": 3.79, "30 eV": 5.79, "50 eV": 7.5, "70 eV": 7.84, "100 eV": 7.63, "200 eV": 6.22, "500 eV": 3.81, "1000 eV": 2.36}, "its_peak": {"eV": 72, "Å²": 7.84}, "BEB_rate_coefficient_for_Maxwellian_electrons_m³_per_s": {"kT = 2 eV": 5.6e-16, "kT = 3 eV": 3.3e-15, "kT = 5 eV": 1.6e-14, "kT = 10 eV": 6.5e-14}, "agreement": "Its first level, at 8.69 eV, is within 1% of ωB97M-V's vertical ionisation energy. Its peak is 5% above that on Hartree–Fock's levels, and its rate at kT = 3 eV is 7% below theirs."}, "in_ωB97M-V": {"dipole_moment_D": 0.15, "mean_polarisability_Å³": 8.62}, "atoms_in_ωB97X-D3(BJ)_Å": "In 0.000 0.000 0.000; N -0.558 0.980 -1.734; H -0.259 0.737 -2.669; H -1.175 1.778 -1.787", "run_times": ["ωB97X-D3(BJ) relaxations of a neutral species, with its vibrations, and its single points in four functionals and with spin–orbit coupling, and its ions at that structure, its Hartree–Fock orbitals and its dipole in small fields, in PySCF (4 atoms): 107 s on 4 vCPUs (AMD EPYC).", "ωB97X-D3(BJ) single points of a neutral and its cation, with the neutral's Hartree–Fock orbitals and G0W0 levels, in PySCF (4 atoms): 28 s on 4 vCPUs (AMD EPYC)."]}